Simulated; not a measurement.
{"formula": "Ti5Pt", "space_group": "Cmmm", "property": "Bader charges", "method": {"name": "r²SCAN, with Bader's analysis of the density", "program": "our DFT code", "known_error": "In our tests on over 100 crystals, our DFT code's and VASP's mean charges of an element differed by 0.01 e in the median, and by about 0.3 e at most, in perchlorates, where our DFT code's match a calculation with all the electrons."}, "notes": ["Sites are numbered by element in the order of the structure's list, and are given only where an element's atoms differ by 0.05 e or more.", "A Bader charge is not an oxidation state: in a salt it's usually smaller, and in an alloy it also counts how the atoms share the space.", "Our own script averages the atoms' charges, and gives any maximum of the density on a bond between two like atoms of a non-metal or metalloid to those atoms.", "Electrons between the atoms, as in an electride, count as an atom's unless the density has a maximum there.", "The values leave out spin–orbit coupling."], "caution": "The crystal's structure or ground state is in some doubt; see the notes after the results.", "structure": {"cell": {"a": 4.392, "b": 13.716, "c": 3.299}, "sites": [["Ti", "2a", 0, 0, 0], ["Ti", "4i", 0, 0.34, 0], ["Ti", "4j", 0, 0.1725, 0.5], ["Pt", "2c", 0.5, 0, 0.5]], "relaxed_in": "r²SCAN", "starting_structure": "a calculated one from the Alexandria database"}, "values": {"mean_charges_e": {"Ti": 0.49, "Pt": -2.44}, "charges_of_unlike_sites_e": {"Ti1": 0.87, "Ti2": 0.55, "Ti3": 0.24}, "mean_basin_volumes_Å3": {"Ti": 14.5, "Pt": 27.1}}, "ground_state": {"method": "r²SCAN", "program": "our DFT code", "energy_above_hull_meV_per_atom": 80, "magnetic_order": "antiferromagnetic"}, "notes_on_the_results": {"notes": ["The remaining notes are on the crystal's structure and ground state.", "Only some starts reach its moments, and DFT often gives such a metal moments that the real one lacks, so this one's may not be real."]}, "run_times": {"this_property": ["Our DFT code, r²SCAN single point with Bader charges (12 atoms, 480 k-points, spin-polarised): 34 s on 16 vCPUs (AMD EPYC)."]}}